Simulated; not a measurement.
{"formula": "Sc2ZrRh4Zn", "space_group": "R-3m", "property": "optical response and colour of a metal", "method": {"name": "r²SCAN", "program": "dft", "known_error": "In our tests on 21 metals, its reflectance near 633 nm missed the measured one by 4 percentage points in the median, but by 19 to 28 in copper, TiN and AuAl₂, and in an earlier test by 38 in VN."}, "notes": ["The spectrum is that of independent particles, without local fields or spin–orbit coupling. The free electrons' damping isn't calculated, but taken as 0.1 eV. The transitions between bands are smeared by 0.1 eV, and their lifetimes, which would smooth peaks and dips, are left out.", "A reflectance is a flat surface's at normal incidence, and the colour is that of its mirror reflection in daylight. They and ε are means over polarisations. The film is free-standing and has that mean ε, and the sunlight is AM1.5G. The sphere is far smaller than the wavelength, and a value for a range is a mean over photon energy. The dip is the lowest clear local minimum from 390 to 750 nm, and its place is only rough.", "The lowest plasmon is taken as the first energy at which ε₁ rises through zero with an ε₂ under 2, or under 5 if that zero is sharp. The strongest peak of energy loss can lie far higher. Over 8 eV ε₁ often grazes zero, so the plasmon can be many eV wide, and another zero could have counted. Its energy hasn't been tested against measurement."], "values": {"unscreened_plasma_energy_of_free_electrons_eV": 3.5, "least_unscreened_plasma_energy_over_polarisations_eV": 3.42, "polarisation_of_plasmon_and_onset": "none, as they are those of the mean ε", "lowest_plasmon_eV": 12.4, "interband_onset_eV": null, "reflectance_percent": {"450 nm": 39, "550 nm": 39, "633 nm": 49, "650 nm": 50}, "permittivity_at_633_nm": {"ε1": -1.3, "ε2": 13}, "dip_in_reflectance": {"wavelength_nm": 520, "reflectance_percent": 37}, "interband_ε2": {"0.5 eV": 84, "0.75 eV": 53, "1 eV": 40, "1.25 eV": 32, "1.5 eV": 21, "2 eV": 12, "3 eV": 13, "5 eV": 14}, "plasmonic_quality_−ε1/ε2_at_633_nm": 0.11, "colour_CIELAB": {"L*": 70, "a*": 7, "b*": 2, "C*": 7}, "sunlight_absorbed_by_an_opaque_piece_percent": 44, "daylight_through_a_10_nm_film_percent": 38, "width_of_hyperbolic_range_eV": 0.0, "absorption_of_a_small_sphere_in_water_um2_per_um3": {"400 to 700 nm": 16, "700 to 1350 nm": 5.8}, "mean_interband_ε2_from_800_to_2500_nm": 43}, "structure": {"cell": {"a": 4.489, "c": 21.957}, "sites": [["Sc", "6c", 0, 0, 0.2424], ["Zr", "3a", 0, 0, 0], ["Rh", "6c", 0, 0, 0.1227], ["Rh", "6c", 0, 0, 0.3747], ["Zn", "3b", 0, 0, 0.5]], "relaxed_in": "r²SCAN", "starting_structure": "a calculated one from the Alexandria database"}, "ground_state": {"method": "r²SCAN", "program": "dft", "energy_above_hull_meV_per_atom": 31, "magnetic_order": "none"}, "notes_on_the_results": {"notes": ["The free electrons' plasma energy is 3.50 eV (3.5 across c and 3.4 along c). The mean ε₁ first rises through zero at 2.06 eV, but with an ε₂ of 12 that is too damped to count as a plasmon. The lowest zero that is sharp, or has little loss, is the plasmon at 12.40 eV.", "Up to 8 eV, the mean ε₂ of the transitions between bands has a local peak of 19 at 4.5 eV. It is already over 1 at 0.3 eV, the lowest energy that is looked at, so no onset is given. A clear window, in which it stays under 1 just above the plasmon, is looked for only where the plasmon lies under 5 eV.", "Between 0.5 and 5 eV, a small sphere of it in water absorbs with its most prominent peak at 2.18 eV, where its cross-section for each volume is 18 μm² per μm³ and ε is 1.1 + 10i for the polarisation that absorbs most. By 5 eV that cross-section has risen further, to 37. The sphere's plasmon needs ε₁ near −3.5 and a small ε₂.", "From 1.99 eV to 2.09 eV, ε₁ is negative for one polarisation and positive for another, and that is the widest of several such stretches. But to count as hyperbolic it has to be larger in size than ε₂ in both, and no such range is 0.05 eV wide. Within that stretch it comes nearest at 2.05 eV, where ε is −0.55 + 11i across c and 0.57 + 14i along c."]}, "run_times": {"this_property": ["r²SCAN single point with independent-particle optics (8 atoms, 500 k-points, 133 bands, k·p interpolation between the k-points): 79 s on 4 vCPUs (AMD EPYC)."]}}